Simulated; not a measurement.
{"formula": "TiNiRhPt", "space_group": "Pmmm", "property": "magnetic moments under pressure", "method": {"name": "r²SCAN, from cells of slightly less and more volume with the shape and atoms relaxed, at 0 K", "program": "dft", "known_error": "In our tests of r²SCAN on three strongly magnetic metals, the net moment's fall with pressure was within 12% of the measured one in two of them, but three times too small in YFe₂, and in 29 crystals whose d ln m/d ln V was 1 or more, another meta-GGA found no magnetic order in half, and typically differed by a factor of two in the rest."}, "notes": ["The values leave out spin–orbit coupling.", "The remaining notes are on the crystal's structure and ground state.", "r²SCAN can give a metal moments that are too large, or that the real one lacks, and can choose the wrong order."], "structure": {"cell": {"a": 3.651, "b": 3.786, "c": 3.917}, "sites": [["Ti", "1a", 0, 0, 0], ["Ni", "1g", 0, 0.5, 0.5], ["Rh", "1f", 0.5, 0.5, 0], ["Pt", "1d", 0.5, 0, 0.5]], "relaxed_in": "r²SCAN", "starting_structure": "a calculated one from the Alexandria database"}, "values": {"log_moment_slope_with_log_volume": 1.66, "hydrostatic_bulk_modulus_GPa": 238}, "ground_state": {"method": "r²SCAN", "program": "dft", "energy_above_hull_meV_per_atom": 0, "magnetic_order": "ferromagnetic"}, "notes_on_the_results": {"notes": ["With 2% less and more volume (steps of 0.02 in ln V), and the shape and atoms relaxed, in the same magnetic order, the pressure changes by +4.98 and −4.53 GPa, which is a bulk modulus of 238 GPa. Each 1% of volume changes a by 0.33%, b by 0.33% and c by 0.33%.", "The integral of the spin density's size, which is 0.32 μB per atom, changes by −3.23% when squeezed and by +3.42% when stretched, so d ln m/d ln V is 1.66. The net moment changes by −0.008 and +0.008 μB per formula unit."]}, "run_times": {"this_property": ["r²SCAN relaxation in a fixed cell, 6 runs (4 atoms, 3,744 k-points, spin-polarised, 1 step): 16 to 25 s each on 16 vCPUs (AMD EPYC), summing to 1.9 min."]}}